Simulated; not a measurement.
{"formula": "NiCu", "space_group": "P-3m1", "property": "magnetocrystalline anisotropy and orbital moments", "method": {"name": "r²SCAN with spin–orbit coupling, in the projected form, by second variation, summed by tetrahedra", "program": "dft", "known_error": "On 20 ferromagnetic metals in our tests, given their measured structures and orders, it had the measured easy direction for 16 and the anisotropy constant within a factor of two for 10, but another order can reverse its sign. r²SCAN has no unique form for spins that can tilt. On 60 random magnets with small cells, in the DFT code but with smearing, older PAW data and coarser k-meshes, the spin–orbit part in its multicollinear form, which we trust less, differed from the projected form's by a median of 21%, and had the other sign for 6. In the projected form, second variation came within 10% of self-consistent runs for 56 of the 58 of those that had both."}, "notes": ["The anisotropy is for 0 K, and includes the dipolar energy. We haven't tested the orbital moments against measurements.", "The remaining notes are on the crystal's structure and ground state.", "r²SCAN can give a metal moments that are too large, or that the real one lacks, and can choose the wrong order."], "caution": "The crystal's structure or ground state is in some doubt; see the notes after the results.", "structure": {"cell": {"a": 2.486, "c": 8.201}, "sites": [["Ni", "2d", "1/3", "2/3", 0.1196], ["Cu", "2d", "1/3", "2/3", 0.6277]], "relaxed_in": "r²SCAN", "starting_structure": "a calculated one from the Alexandria database"}, "values": {"anisotropy_constant_MJ_per_m3": -1.01, "anisotropy_energy_meV_per_magnetic_atom": -0.14, "easy_plane_at_right_angles_to": "c", "direction_is_clear_of_the_k_point_error": true, "orbital_moments_μB": {"spins along c": {"Ni": 0.048}, "spins along a": {"Ni": 0.051}}}, "ground_state": {"method": "r²SCAN", "program": "dft", "energy_above_hull_meV_per_atom": 44, "magnetic_order": "antiferromagnetic", "kind_of_order_is_decided_in_this_method": false}, "notes_on_the_results": {"notes": ["In the calculated order, spins are parallel out to 6.07 Å, and opposed in all of the Ni–Ni pairs at 6.40 Å and in none at 6.56 Å. The real crystal's pattern can be another.", "Spin–orbit coupling is added to the collinear state by second variation. In r²SCAN the spin moments within atomic spheres are Ni ±0.69 μB.", "The spins lie in the plane at right angles to c. Along c they cost 0.139 meV per magnetic atom more, so K = −1.01 MJ/m³, to within about 0.06 from the k-points and how they are summed.", "In meV per magnetic atom, the energy along a less that along c is made of −0.111 from spin–orbit coupling in second variation with smearing, −0.016 from removing the smearing and −0.012 from the dipolar fields between the atoms (without a sample's shape). Half the change in each element's spin–orbit energy is Ni −0.125, Cu +0.016. That splits what two elements cause together equally between them, and would add up to the first part if second order were exact.", "Orbital moments are means over a site's atoms, projected on orthogonalised (Löwdin) atomic orbitals, in second variation, and positive where parallel to the atom's spin.", "The dipolar part is summed over the spin density of the run without spin–orbit coupling. It leaves out each atom's field on itself, taking an atom to be all the points that lie nearest to it.", "In its projected form, r²SCAN sees the spin density only along the direction that is being tested, so a tilt of the spins away from that direction has no exchange field.", "The finest k-mesh has 3,600 points. The directions' energies are summed on it by tetrahedra, which have no smearing but converge more slowly with the k-mesh. The density, the spin and orbital moments and the elements' shares have a Gaussian smearing of 0.1 eV. The PAW data and the cutoff, of 528 eV, are the defaults of the DFT code.", "The remaining notes are on the crystal's structure and ground state.", "Another structure of this formula, one from the Materials Project in space group R-3m, lies 5 meV per atom below the crystal.", "The magnetic order is undecided, since the lowest states are too close to rank with confidence."]}, "run_times": {"this_property": ["r²SCAN single point (8 atoms, 450 k-points, spin-polarised): 10 s on 4 vCPUs (Intel Xeon).", "NumPy and SciPy, dipolar sum over the spin density: 2 s on 4 vCPUs (Intel Xeon).", "r²SCAN single point with force-theorem magnetic anisotropy, continued from the converged state (8 atoms, 450 k-points, 3,600-point k-mesh for the non-self-consistent bands, spin-polarised): 2.0 min on 4 vCPUs (Intel Xeon).", "Together these used 8.9 vCPU-minutes."]}}